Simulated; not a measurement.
{"material": "amorphous SiO₂/largely crystalline HfO₂ with an oxide layer of 75% B and 25% Ce", "family": "dipole layers between amorphous silica and largely crystalline hafnia", "design": {"dopant": "B", "codopant": "Ce", "share": 25}, "added_cations_1e14_per_cm2": {"B": 5.44, "Ce": 1.81}, "method": "Learned potentials made this structure. NEP89 quenched the two films, and PET-MAD relaxed them, and then, with every mass set to 25 u, melted the middle of the stack at 5000 K, held it at 3200 K for 4.5 ps, cooled it to 1400 K in 9 ps and then to 100 K, and relaxed it. r²SCAN at 500 eV (PAW, Γ point, dipole correction) then relaxed it for up to 12 steps, towards 0.12 eV/Å. Atoms tagged 0 stayed where the potentials put them, and those tagged 2 moved as one body. The undoped stacks' and crystalline oxides' values were calculated beforehand in the DFT code, with the same PAW files. A threshold shift is the vacuum step of a blank, which is the same stack with a layer of HfO₂, less this stack's.", "check_against_measurements": "This method missed its check: for six elements, differences between mean shifts were 0.32 V off, where 0.25 was allowed and predicting no change gives 0.44. That supports a large change's direction, and not its size. The other quantities are unchecked. No measured shift was compared for B. No measured shift was compared for Ce.", "limits": "There is no silicon channel, gate metal or fixed charge, and the layer was put at the interface by hand. The potentials have no explicit long-range electrostatics. PET-MAD's energies favour large dipoles more than r²SCAN's do, so it probably exaggerates differences between layers. The slab's free faces can set its gap. The melt's height is fixed by an assumed volume for each oxide, which the added thickness mostly repeats.", "note": "This is one small glass. Its step scatters from glass to glass by 0.6 to 1.2 V, depending on the layer, so only the mean of many is a prediction. A state's shares are as the DFT code divides it among the atoms, and another division would give other shares.", "zero_of_the_shifts": "The blank only adds HfO₂ to HfO₂, which should shift nothing, yet its vacuum step lies 0.26 ± 0.05 V from that of the stack with no layer, for an unknown cause. So the zero of these shifts is unsure by about that much, and those from the blank were mostly more negative than the measured ones.", "threshold_shift_of_all_cells_V": {"mean": -0.508, "standard_error": 0.073, "cells": 122, "mean_from_the_stack_with_no_layer": -0.241}, "r2SCAN": {"vacuum_step_hafnia_less_silica_eV": -1.344, "slab_gap_eV": 1.2, "highest_filled_state_shares": {"O": 0.95, "Si": 0.0, "Hf": 0.04, "B": 0.0, "Ce": 0.0}, "lowest_empty_state_shares": {"O": 0.03, "Si": 0.0, "Hf": 0.0, "B": 0.0, "Ce": 0.97}, "threshold_shift_V": -0.333, "largest_force_left_eV_per_angstrom": 0.837, "dopants": {"B": {"effective_coordination_number": 2.96, "oxygen_bond_angstrom": 1.37, "share_of_its_oxygens_on_Si": 0.41, "share_of_its_oxygens_on_Hf": 0.47}, "Ce": {"effective_coordination_number": 4.18, "oxygen_bond_angstrom": 2.168, "share_of_its_oxygens_on_Si": 0.3, "share_of_its_oxygens_on_Hf": 0.7}}, "Si_O_Si_bridges": 42, "oxygens_on_one_Si": 13, "O_O_bonds": 0}, "structure_from_the_learned_potentials": {"cell_angstrom": [10.5, 10.5, 29.0], "elements": "O O O O Si O O Si Si Si O O Si O O O O Si Si O O O O O Si Si O Si O O O O O Si Si Si O Si Si Si Si O O O O O O Si O O O O O O O O O O Si Si Si O O Si O O Si O O O Si O O O Hf O O Hf O O O Hf O O Hf O Hf Hf O O O O Hf Hf Hf O O O Hf Hf O O O O O O O Hf Hf Hf Hf O O Hf Hf O O O O Hf O O Hf Hf O Hf O Hf O O O Hf O O O O O O Hf O O O O O O B O B O O O O Ce O Ce O O O O B B B O B O", "tags": "010010111110011101101110100110101000000001110010011010100001000001101110212112121222212221121112211222222211111112221111121121121212121222221211111111111111111111111", "positions_angstrom": [[6.782, 2.084, 7.612], [8.905, 8.511, 10.838], [2.41, 1.189, 8.409], [6.141, 0.869, 5.372], [0.903, 6.73, 12.336], [6.708, 7.78, 6.641], [4.843, 7.423, 12.216], [10.195, 2.28, 11.103], [10.398, 5.157, 9.931], [5.31, 7.457, 10.673], [4.03, 3.735, 10.23], [4.824, 8.987, 5.493], [7.979, 6.825, 7.059], [9.972, 9.638, 16.484], [4.435, 2.357, 12.536], [0.872, 6.165, 10.809], [10.348, 5.186, 8.294], [2.212, 0.544, 9.884], [8.346, 7.25, 9.981], [9.706, 1.882, 8.015], [1.137, 1.34, 10.766], [10.433, 5.884, 13.378], [8.96, 5.794, 10.344], [5.014, 4.557, 7.809], [5.039, 0.013, 10.882], [10.426, 5.354, 6.679], [1.465, 5.712, 6.227], [0.3, 1.948, 14.334], [1.993, 9.447, 9.522], [2.702, 5.34, 8.505], [0.296, 3.662, 10.422], [10.083, 3.88, 6.122], [4.115, 10.253, 17.27], [9.359, 0.531, 8.849], [7.016, 2.098, 5.999], [4.957, 0.007, 6.1], [5.346, 5.989, 5.551], [6.513, 0.741, 8.469], [1.21, 9.049, 8.133], [5.143, 7.518, 6.16], [9.977, 2.309, 6.468], [6.832, 7.086, 10.444], [8.057, 4.905, 13.796], [10.339, 1.931, 12.787], [9.336, 6.486, 6.183], [7.905, 10.429, 8.488], [3.564, 0.59, 10.718], [2.366, 6.455, 7.378], [0.948, 1.643, 6.133], [5.118, 9.013, 10.279], [6.042, 0.95, 10.001], [7.331, 5.355, 7.248], [0.509, 8.292, 12.559], [8.602, 1.874, 5.659], [4.546, 6.308, 9.846], [1.222, 7.476, 7.923], [6.362, 3.542, 5.599], [3.753, 7.246, 7.024], [2.174, 0.802, 6.813], [3.981, 6.348, 13.039], [5.979, 4.816, 6.529], [10.334, 9.829, 8.408], [5.356, 10.391, 7.698], [4.13, 4.898, 9.126], [1.809, 9.721, 6.785], [2.406, 6.532, 12.848], [4.836, 3.63, 11.652], [3.577, 0.885, 5.993], [9.359, 0.884, 10.446], [4.435, 4.872, 12.594], [9.163, 5.906, 14.395], [8.545, 7.534, 8.379], [7.789, 5.444, 21.801], [10.109, 3.768, 17.968], [2.537, 6.563, 22.098], [2.626, 1.545, 19.872], [1.875, 9.628, 16.132], [9.539, 1.311, 22.099], [1.188, 9.087, 18.781], [7.787, 7.97, 21.609], [6.127, 6.908, 19.737], [4.287, 3.979, 23.198], [4.279, 2.722, 21.615], [6.037, 7.935, 23.561], [2.537, 1.314, 22.099], [2.296, 3.437, 17.555], [6.039, 6.561, 22.093], [4.286, 9.228, 23.196], [2.54, 5.129, 23.628], [2.36, 4.168, 19.912], [8.281, 9.98, 14.068], [0.784, 7.969, 21.612], [7.848, 7.931, 19.535], [10.252, 10.376, 18.574], [4.233, 2.73, 19.517], [6.04, 5.127, 23.621], [0.785, 2.72, 21.617], [4.121, 9.047, 19.47], [8.142, 8.983, 15.743], [6.038, 1.312, 22.098], [9.538, 2.684, 23.569], [2.535, 7.936, 23.567], [6.037, 10.376, 23.624], [2.538, 10.378, 23.625], [4.287, 0.197, 21.805], [7.787, 2.719, 21.613], [4.756, 4.633, 18.931], [9.47, 5.768, 18.004], [6.009, 0.476, 18.027], [0.996, 2.65, 19.317], [2.907, 8.772, 17.827], [2.951, 6.991, 19.987], [5.057, 5.153, 16.288], [0.787, 9.225, 23.196], [7.788, 9.224, 23.194], [9.538, 10.374, 23.626], [7.685, 1.401, 17.498], [0.48, 0.344, 14.664], [7.633, 4.633, 17.946], [8.371, 3.042, 16.843], [9.364, 6.641, 19.814], [7.788, 0.195, 21.807], [1.066, 4.205, 16.161], [5.96, 5.836, 17.902], [9.537, 7.933, 23.564], [2.812, 5.452, 18.469], [0.989, 5.949, 17.742], [7.789, 3.978, 23.194], [5.738, 1.348, 19.882], [9.537, 5.127, 23.623], [4.805, 2.088, 17.598], [0.788, 3.976, 23.2], [7.953, 7.156, 17.588], [6.036, 2.687, 23.566], [7.281, 2.774, 13.168], [0.788, 0.193, 21.806], [0.79, 5.442, 21.807], [2.536, 2.686, 23.571], [9.54, 6.561, 22.094], [4.279, 7.972, 21.611], [9.98, 1.37, 19.902], [4.287, 5.446, 21.806], [7.136, 3.422, 15.409], [0.876, 1.287, 17.694], [5.344, 0.161, 12.482], [7.488, 3.153, 11.835], [9.734, 5.349, 15.862], [7.478, 3.698, 14.137], [4.297, 1.026, 14.476], [2.701, 5.282, 15.765], [9.848, 2.715, 15.414], [6.578, 9.462, 16.777], [3.158, 1.364, 16.21], [8.534, 7.344, 14.694], [9.532, 9.764, 12.388], [8.34, 9.706, 18.974], [3.916, 7.028, 17.617], [1.68, 2.739, 14.778], [4.332, 6.57, 14.593], [0.637, 10.014, 15.779], [4.719, 1.185, 13.186], [4.022, 5.665, 15.57], [6.391, 3.679, 11.196], [3.844, 8.025, 20.256], [8.655, 3.013, 11.232]]}, "structure_after_r2SCAN": {"cell_angstrom": [10.5, 10.5, 29.0], "elements": "O O O O Si O O Si Si Si O O Si O O O O Si Si O O O O O Si Si O Si O O O O O Si Si Si O Si Si Si Si O O O O O O Si O O O O O O O O O O Si Si Si O O Si O O Si O O O Si O O O Hf O O Hf O O O Hf O O Hf O Hf Hf O O O O Hf Hf Hf O O O Hf Hf O O O O O O O Hf Hf Hf Hf O O Hf Hf O O O O Hf O O Hf Hf O Hf O Hf O O O Hf O O O O O O Hf O O O O O O B O B O O O O Ce O Ce O O O O B B B O B O", "tags": "010010111110011101101110100110101000000001110010011010100001000001101110212112121222212221121112211222222211111112221111121121121212121222221211111111111111111111111", "positions_angstrom": [[6.782, 2.084, 7.612], [8.908, 8.486, 10.874], [2.41, 1.189, 8.409], [6.141, 0.869, 5.372], [1.152, 6.606, 12.194], [6.708, 7.78, 6.641], [5.019, 7.394, 12.215], [10.314, 2.218, 11.076], [10.543, 5.106, 9.909], [5.427, 7.397, 10.65], [4.099, 3.743, 10.238], [4.824, 8.987, 5.493], [7.979, 6.825, 7.059], [10.954, 9.095, 16.077], [4.728, 2.242, 12.33], [1.142, 6.087, 10.663], [10.348, 5.186, 8.294], [2.3, 0.48, 9.864], [8.429, 7.205, 9.981], [9.706, 1.882, 8.015], [1.26, 1.296, 10.736], [10.731, 5.613, 13.098], [9.166, 5.83, 10.409], [5.014, 4.557, 7.809], [5.139, -0.076, 10.804], [10.426, 5.354, 6.679], [1.465, 5.712, 6.227], [0.857, 1.545, 14.087], [2.031, 9.402, 9.499], [2.702, 5.34, 8.505], [0.424, 3.602, 10.388], [10.083, 3.88, 6.122], [5.04, 9.552, 16.496], [9.359, 0.531, 8.849], [7.016, 2.098, 5.999], [4.957, 0.007, 6.1], [5.346, 5.989, 5.551], [6.513, 0.741, 8.469], [1.21, 9.049, 8.133], [5.143, 7.518, 6.16], [9.977, 2.309, 6.468], [6.93, 6.922, 10.459], [8.499, 4.602, 13.993], [10.501, 1.754, 12.744], [9.336, 6.486, 6.183], [7.905, 10.429, 8.488], [3.635, 0.424, 10.735], [2.366, 6.455, 7.378], [0.948, 1.643, 6.133], [5.286, 8.938, 10.192], [6.049, 0.984, 9.977], [7.331, 5.355, 7.248], [0.673, 8.138, 12.422], [8.602, 1.874, 5.659], [4.575, 6.304, 9.838], [1.222, 7.476, 7.923], [6.362, 3.542, 5.599], [3.753, 7.246, 7.024], [2.174, 0.802, 6.813], [4.202, 6.292, 13.051], [5.979, 4.816, 6.529], [10.334, 9.829, 8.408], [5.356, 10.391, 7.698], [4.13, 4.898, 9.126], [1.809, 9.721, 6.785], [2.628, 6.462, 12.816], [5.021, 3.626, 11.578], [3.577, 0.885, 5.993], [9.433, 0.874, 10.44], [4.656, 4.803, 12.636], [9.712, 5.584, 14.35], [8.545, 7.534, 8.379], [8.625, 4.783, 21.315], [10.796, 3.011, 17.781], [3.373, 5.902, 21.612], [3.428, 0.858, 19.439], [2.752, 9.112, 15.452], [10.375, 0.65, 21.613], [2.36, 8.243, 18.149], [8.623, 7.309, 21.123], [6.898, 6.141, 19.333], [5.123, 3.318, 22.712], [5.115, 2.062, 21.129], [6.873, 7.274, 23.075], [3.373, 0.653, 21.613], [2.912, 2.754, 17.195], [6.875, 5.9, 21.607], [5.122, 8.567, 22.71], [3.376, 4.468, 23.142], [3.245, 3.464, 19.514], [8.71, 9.631, 14.293], [1.62, 7.308, 21.126], [8.52, 7.307, 19.032], [11.44, 9.565, 18.184], [4.986, 2.145, 19.112], [6.876, 4.466, 23.136], [1.621, 2.059, 21.131], [4.983, 8.366, 18.877], [8.922, 8.587, 16.002], [6.874, 0.651, 21.612], [10.374, 2.023, 23.084], [3.371, 7.275, 23.081], [6.873, 9.715, 23.138], [3.374, 9.717, 23.14], [5.123, -0.464, 21.32], [8.623, 2.059, 21.128], [5.52, 3.912, 18.266], [10.197, 4.98, 17.758], [6.53, -0.336, 17.786], [1.781, 1.988, 18.927], [3.918, 8.055, 17.028], [3.838, 6.313, 19.519], [6.031, 4.867, 15.59], [1.623, 8.564, 22.711], [8.624, 8.563, 22.709], [10.374, 9.713, 23.14], [8.241, 0.349, 17.007], [1.17, -0.069, 14.23], [8.373, 3.829, 17.658], [9.035, 2.123, 16.733], [10.087, 6.036, 19.423], [8.624, -0.466, 21.322], [1.79, 3.701, 15.845], [6.808, 5.187, 17.397], [10.373, 7.272, 23.078], [3.616, 4.805, 18.076], [1.734, 5.199, 17.468], [8.625, 3.317, 22.708], [6.562, 0.722, 19.487], [10.373, 4.466, 23.138], [5.398, 1.36, 17.296], [1.624, 3.315, 22.715], [8.704, 6.284, 17.24], [6.872, 2.026, 23.08], [7.33, 2.779, 13.077], [1.624, -0.468, 21.32], [1.626, 4.781, 21.322], [3.372, 2.026, 23.085], [10.376, 5.9, 21.609], [5.115, 7.311, 21.126], [10.827, 0.586, 19.414], [5.123, 4.785, 21.321], [7.904, 2.682, 15.3], [1.827, 0.567, 17.267], [5.636, 0.04, 12.35], [7.608, 3.192, 11.772], [10.567, 4.89, 15.606], [7.905, 3.371, 14.144], [5.035, 1.113, 14.344], [3.646, 4.576, 15.698], [10.589, 2.129, 15.398], [7.35, 8.376, 17.352], [3.787, 0.847, 15.908], [9.241, 7.058, 14.77], [9.672, 9.617, 12.462], [9.624, 8.723, 18.154], [4.83, 6.277, 17.163], [2.253, 2.359, 14.342], [4.533, 6.511, 14.633], [1.473, 9.495, 15.257], [5.191, 1.171, 13.014], [4.784, 5.346, 15.38], [6.56, 3.729, 11.075], [4.719, 7.367, 19.733], [8.815, 3.029, 11.262]]}, "run_times": ["melt and quench of 2 cells with the learned potential PET-MAD, 64 runs (165 atoms): 2,127 to 4,550 s each on 4 vCPUs (AMD EPYC, Intel Xeon).", "r²SCAN relaxation, 126 runs (165 atoms): 375 to 9,217 s each on 16 vCPUs (AMD EPYC, Intel Xeon).", "HSE06 single point, 3 runs (165 atoms): 893 to 955 s each on 16 vCPUs (Intel Xeon).", "r²SCAN relaxation, with no result as it passed its time limit: 21,604 s on 16 vCPUs (Intel Xeon)."]}